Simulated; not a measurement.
{"formula": "CoPd", "space_group": "Cmcm", "property": "dilute substitutional solute", "of": {"solute": "Mn"}, "method": {"name": "r²SCAN supercell, relaxed in a fixed cell and corrected for its strain", "program": "dft", "known_error": "In pure non-magnetic metals, plain r²SCAN missed 22 measured heats of solution by 0.13 eV on average and up to 0.5, 32 changes of volume by 0.6 Å³ and up to 3.8, with transition metals' the worst, and 18 bindings with a vacancy by 0.07 eV and up to 0.2, and all three heats at saturation were 0.3 to 0.7 eV too high; no compound was checked; no magnet was checked in this functional."}, "notes": ["One atom of Mn took the place of one of Co or Pd in a ferromagnetic supercell of 64 atoms that repeats every 9.7 Å, and the atoms were relaxed in the fixed cell. Each of two unlike sites was calculated.", "The remaining notes are on the crystal's structure and ground state.", "r²SCAN puts the magnetic metals Cr, Fe and Co too low in energy beside many of their compounds, so one that has been made can seem unstable, most of all where that element is among its competing phases.", "r²SCAN can give a metal moments that are too large, or that the real one lacks, and can choose the wrong order."], "values": {"replaces": "Co", "heat_of_solution_from_its_element_eV": -0.83, "chemical_potential_of_the_replaced_atom_for_that_heat_from_its_element_eV": 0.0, "heat_of_solution_at_saturation_eV": 0.55, "change_of_volume_Å3_per_solute_atom": 3.5, "solute_moment_μB": 3.8}, "structure": {"cell": {"a": 2.652, "b": 9.784, "c": 4.045}, "sites": [["Co", "4c", 0, 0.0635, 0.25], ["Pd", "4c", 0, 0.3282, 0.25]], "relaxed_in": "r²SCAN", "starting_structure": "a calculated one from the Alexandria database"}, "ground_state": {"method": "r²SCAN", "program": "dft", "energy_above_hull_meV_per_atom": 50, "magnetic_order": "ferromagnetic"}, "notes_on_the_results": {"notes": ["Its heat of solution on Co is −0.83 eV, counted from antiferromagnetic δ-Mn (space group Im-3m, lower in r²SCAN than its usual form), so dissolving it gives off heat. By these energies the host lies above a mixture of other phases, and so can't grow in equilibrium. The conditions that those would set stand in for its growth, with a chemical potential, counted from the element at 0 K, of 0.00 eV for Co. The heat would be −0.65 eV on Pd. At saturation the heat on Co is 0.55 eV, with chemical potentials, counted from the elements at 0 K, of −1.38 eV for Mn and 0.00 eV for Co, in equilibrium with elemental Co, solid CoPd₂ from Alexandria and solid MnPd₅ (structure by analogy). That heat depends on how stable solid CoPd₂ and solid MnPd₅ really are, for which only a predicted structure was used. The higher the heat at saturation, the less dissolves. The host lies 50 meV per atom above its competing phases of other formulas, and is taken as level with them for the chemical potentials, which is a convention: setting them by the host and some of those phases could move a heat by many times that much.", "With the Mn on Co, relaxing moves the nearest atoms: 4 Co by 0.09 Å outwards on average; 7 Pd by 0.02 Å outwards on average. The Mn ends 0.05 Å off the site, and as nearest neighbours has 4 Co at 2.47 to 2.77 Å and 7 Pd at 2.61 to 2.70 Å. By the cell's stress and the host's bulk modulus, each atom of Mn would swell the crystal by 3.5 Å³, or 27% of a mean atom's volume. The solute is set against the supercell relaxed without it, which lies 0.06 eV under the undistorted crystal. The Mn has a moment of 3.81 μB, along the host's. It changes the crystal's net moment by +1.20 μB.", "On Pd the Mn would change the volume by −0.9 Å³, has a moment of 3.77 μB along the host's, and has 7 Co at 2.58 to 2.65 Å and 6 Pd at 2.62 to 2.81 Å.", "No site between the atoms was calculated. Each cell was relaxed again after the Mn had been pushed 0.3 Å off its place, so that no symmetry could hold it. That gained no more than 0.02 eV. A lower form may still have been missed. Zero-point motion and the entropy of vibrations are left out."]}, "run_times": {"this_property": ["Choice of a supercell: 3 s on 16 vCPUs (AMD EPYC).", "r²SCAN single point (4 atoms, 2,880 k-points, spin-polarised): 48 s on 16 vCPUs (AMD EPYC).", "r²SCAN single point, 10 runs (spin-polarised): from 46 s (4 atoms, 2,880 k-points) to 9.9 min (64 atoms, 180 k-points) on 16 vCPUs (AMD EPYC), summing to 47 min.", "r²SCAN relaxation in a fixed cell, 6 runs (64 atoms, 3×3×3 k-mesh, spin-polarised): from 3.1 min to 8.9 min (both of those: 5 steps) on 16 vCPUs (AMD EPYC), summing to 31 min.", "Together these used 21 vCPU-hours.", "Its runs, timed or not, include those on the perfect crystal, but not any shared ones behind its elements' energies and its competing phases."]}}